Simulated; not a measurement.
{"formula": "BaFe12O19", "space_group": "P6_3/mmc", "property": "a calculation that gave no result", "of": "relaxed structure and ground state", "method": {"name": "PBE", "program": "VASP 6.6.1", "in_general": "The crystal is relaxed with density functional theory in VASP, a plane-wave PAW code, using PBE, a GGA functional, with spin. DFT starts from a learned potential's guess (PET-MAD or PET-OMat) where that lies near the starting structure, and from the starting structure too where the guess goes far. A few collinear magnetic orders are tried wherever a moment survives, and the relaxation keeps the starting symmetry unless such an order lowers it. All this is at 0 K, for perfectly ordered crystals, without zero-point energy, spin–orbit coupling, a Hubbard U or long-range dispersion forces. VASP gives the energies, forces and stresses, and our own optimiser moves the atoms and the cell, with the stress corrected for the finite cutoff."}, "notes": ["Its times may leave out other runs that it had begun."], "structure": {"relaxed_in": null, "starting_structure": "a measured one from the Crystallography Open Database", "before_relaxation": {"space_group": "P6_3/mmc", "cell": {"a": 5.865, "c": 23.099}, "sites": [["Ba", "2c", "1/3", "2/3", 0.25], ["Fe", "2a", 0, 0, 0], ["Fe", "2b", 0, 0, 0.25], ["Fe", "4f", "1/3", "2/3", 0.528], ["Fe", "4f", "1/3", "2/3", 0.6897], ["Fe", "12k", 0.1666, 0.3332, 0.1083], ["O", "4e", 0, 0, 0.1519], ["O", "4f", "1/3", "2/3", 0.0555], ["O", "6h", 0.812, 0.624, 0.25], ["O", "12k", 0.159, 0.318, 0.5523], ["O", "12k", 0.5, 0, 0.1493]]}}, "notes_on_the_results": {"notes": ["It was stopped before it finished."]}, "run_times": {"this_calculation": ["The learned potential PET-OMat, first guess at the structure, which DFT may not use (64 atoms): 13 s on 4 vCPUs (Intel Xeon).", "VASP, PBE single point (64 atoms, 9 k-points, spin-polarised, light settings): 3.2 h on 32 vCPUs (AMD EPYC).", "The learned potential PET-OMat, finite-difference Hessian to precondition DFT's relaxation (64 atoms): 26 s on 4 vCPUs (AMD EPYC).", "VASP, PBE relaxation, unfinished (64 atoms, 50 k-points, spin-polarised): 10 h on 32 vCPUs (Intel Xeon).", "Together these used 421 vCPU-hours."]}}